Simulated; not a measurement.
{"formula": "Y2Zr3Zn2", "space_group": "R3m", "property": "optical response and colour of a metal", "method": {"name": "r²SCAN", "program": "dft", "known_error": "In our tests on 21 metals, its reflectance near 633 nm missed the measured one by 4 percentage points in the median, but by 19 to 28 in copper, TiN and AuAl₂, and in an earlier test by 38 in VN."}, "notes": ["The spectrum is that of independent particles, without local fields or spin–orbit coupling. The free electrons' damping isn't calculated, but taken as 0.1 eV. The transitions between bands are smeared by 0.1 eV, and their lifetimes, which would smooth peaks and dips, are left out.", "A reflectance is a flat surface's at normal incidence, and the colour is that of its mirror reflection in daylight. They and ε are means over polarisations. The film is free-standing and has that mean ε, and the sunlight is AM1.5G. The sphere is far smaller than the wavelength, and a value for a range is a mean over photon energy.", "The lowest plasmon is taken as the first energy at which ε₁ rises through zero with an ε₂ under 2, or under 5 if that zero is sharp. The strongest peak of energy loss can lie far higher. Over 8 eV ε₁ often grazes zero, so the plasmon can be many eV wide, and another zero could have counted. Its energy hasn't been tested against measurement."], "structure": {"cell": {"a": 4.982, "c": 22.344}, "sites": [["Y", "3a", 0, 0, 0], ["Y", "3a", 0, 0, 0.4324], ["Zr", "3a", 0, 0, 0.1753], ["Zr", "3a", 0, 0, 0.5791], ["Zr", "3a", 0, 0, 0.8448], ["Zn", "3a", 0, 0, 0.2993], ["Zn", "3a", 0, 0, 0.7108]], "relaxed_in": "r²SCAN", "starting_structure": "a calculated one from the Open Quantum Materials Database"}, "values": {"unscreened_plasma_energy_of_free_electrons_eV": 1.41, "least_unscreened_plasma_energy_over_polarisations_eV": 0.98, "polarisation_of_plasmon_and_onset": "across c", "lowest_plasmon_eV": 14.01, "interband_onset_eV": null, "reflectance_percent": {"450 nm": 56, "550 nm": 59, "633 nm": 58, "650 nm": 58}, "permittivity_at_633_nm": {"ε1": 0.23, "ε2": 26}, "interband_ε2": {"0.5 eV": 78, "0.75 eV": 56, "1 eV": 43, "1.25 eV": 30, "1.5 eV": 31, "2 eV": 26, "3 eV": 16, "5 eV": 6.7}, "colour_CIELAB": {"L*": 81, "a*": -1, "b*": 2, "C*": 2}, "sunlight_absorbed_by_an_opaque_piece_percent": 41, "daylight_through_a_10_nm_film_percent": 19, "width_of_hyperbolic_range_eV": 0.0, "absorption_of_a_small_sphere_in_water_um2_per_um3": {"400 to 700 nm": 13, "700 to 1350 nm": 4.2}, "mean_interband_ε2_from_800_to_2500_nm": 45}, "ground_state": {"method": "r²SCAN", "program": "dft", "energy_above_hull_meV_per_atom": 50, "magnetic_order": "none"}, "notes_on_the_results": {"notes": ["The free electrons' plasma energy is 1.41 eV (1.6 across c and 1.0 along c). The plasmon is given for light polarised across c, where the crystal conducts best. That polarisation's ε₁ first rises through zero at 1.22 eV, but with an ε₂ of 32 that is too damped to count as a plasmon. The lowest zero that is sharp, or has little loss, is the plasmon at 14.01 eV.", "For light polarised across c, the ε₂ of the transitions between bands is already over 1 at 0.3 eV, the lowest energy that is looked at, so no onset is given. A clear window, in which it stays under 1 just above the plasmon, is looked for only where the plasmon lies under 5 eV.", "At 633 nm, by axis, ε is −0.51 + 26i across c and 1.7 + 27i along c.", "The absorption of a small sphere of it in water has no strong, clear peak between 0.5 and 5 eV, but rises to 80 μm² per μm³ by 5 eV. The sphere's plasmon needs ε₁ near −3.5 and a small ε₂.", "From 1.71 eV to 2.02 eV, ε₁ is negative for one polarisation and positive for another, and that is the widest of several such stretches. But to count as hyperbolic it has to be larger in size than ε₂ in both, and no such range is 0.05 eV wide. Within that stretch it comes nearest at 1.80 eV, where ε is −1.1 + 28i across c and 2.9 + 27i along c."]}, "run_times": {"this_property": ["r²SCAN single point with independent-particle optics (7 atoms, 392 k-points, 113 bands, k·p interpolation between the k-points): 86 s on 4 vCPUs (AMD EPYC)."]}}